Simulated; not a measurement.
{"title": "Ge dissolved in Ni₂Si", "series": ["Ge in silicides, between the sites", "Ge in silicides, on a metal's site", "Ge in silicides, on a non-metal's site", "Guests in Ni₂Si, between the sites", "Guests in Ni₂Si, on the Ni site", "Guests in Ni₂Si, on the Si site"], "method": "Plane-wave PAW DFT in our DFT code, in a neutral periodic cell of the ideal crystal, of fixed size, at 0 K, with no zero-point energy or spin–orbit coupling. The learned potential PET-OMat-S 1.0 proposed starting structures, and gives none of the values. r²SCAN relaxed them with quicker settings: a 2×2×2 k-mesh, a smearing of 0.2 eV, coarser grids, larger cores for a host's late metals, and plane waves that fade out around 390 eV. r²SCAN's energies are single points at those structures, on a 7×7×6 mesh (interpolated from a coarser one) with that cutoff at 510 eV and a search for lower electronic and magnetic states, and are extrapolated from a smearing of 0.1 eV to none. PBEsol, RPBE and optB86b-vdW gave single points on the coarse mesh, with spin only where r²SCAN has moments and with those structures stretched to each one's own lattice, and take r²SCAN's correction for the mesh.", "definitions": "A solution energy is that of putting one guest atom in the crystal, and is positive where that costs energy. The guest comes from diamond-cubic Ge. A removed host atom goes to a reservoir at either of two limits. Each is where the host meets that pure element (face-centred cubic Ni; diamond-cubic Si) or, if that comes first, where the other element's vacancies cost nothing. Each method has its own limits, which are named as in r²SCAN. These are outer bounds, which ignore antisites, the host's other compounds and any that the guest would form. A relaxation volume is by how much the defect would swell the crystal at a fixed shape (which the bulk modulus also assumes), from the cell's pressure. The strain energy is roughly what that swelling would take off the solution energy, and hasn't been taken off. A route's highest saddle includes the making of any vacancy, and so is its activation energy in equilibrium, along its easiest direction. Routes and sites that aren't listed aren't compared, and may be lower.", "known_errors": "These solution energies haven't been checked against measurements. Interstitials' barriers in compounds haven't been checked against measurements. In compounds, activation energies were on average 51% off the measured ones, and 9 of 10 were too high. That misses our mark for the values. In tests, a final mesh 1.6 times as dense moved 9 solution energies by 0.03 eV on average (0.9% of their size, and 0.06 eV at most). Cells of twice the size moved 15 solution energies by 0.05 eV on average (1.4% of their size, and 0.19 eV at most). VASP in our DFT code's place moved 9 solution energies by 0.01 eV on average (0.3% of their size, and 0.03 eV at most).", "host": {"name": "Ni₂Si", "structure": "Co₂Si type", "space_group": "Pnma (62)", "r²SCAN lattice constants, Å": [4.93, 3.698, 7.01], "r²SCAN bulk modulus, GPa": 219, "supercell": "96 sites, at least 10.19 Å from their images", "formation energy, eV per atom": {"r²SCAN": -0.53, "PBEsol": -0.62, "RPBE": -0.51, "optB86b-vdW": -0.54}, "r²SCAN mean Bader charges, e": {"Ni": -0.28, "Si": 0.56}, "r²SCAN chemical potentials, in eV from the pure elements'": {"Ni-rich": {"Ni": 0.0, "Si": -1.58}, "Si-rich": {"Ni": -0.79, "Si": 0.0}}}, "sites": {"on the Ni site": {"solution energy, eV": {"against pure Ni": {"r²SCAN": 2.63, "PBEsol": 2.36, "RPBE": 2.47, "optB86b-vdW": 2.5}, "Ni-rich": {"r²SCAN": 2.63, "PBEsol": 2.36, "RPBE": 2.47, "optB86b-vdW": 2.5}, "Si-rich": {"r²SCAN": 1.84, "PBEsol": 1.43, "RPBE": 1.7, "optB86b-vdW": 1.69}}, "agreement": "r²SCAN, PBEsol, RPBE and optB86b-vdW put its value against pure Ni from 2.36 to 2.63 eV, a spread of 10% of r²SCAN's value.", "in r²SCAN": {"guest's nearest atoms' distances, Å": {"Ni": [2.38, 2.45, 2.48, 2.52, 2.52, 2.54, 2.54, 2.77], "Si": [2.52, 2.52, 2.63, 2.63, 2.73]}, "guest's Bader charge, e": 0.08, "guest's Bader volume, Å³": 12.5, "guest's moment, μB": 0.0, "relaxation volume, Å³": 6.2, "those distances in the perfect crystal, Å": {"Si": [2.32, 2.32, 2.39, 2.55, 2.55], "Ni": [2.54, 2.54, 2.54, 2.54, 2.56, 2.61, 2.69, 2.69]}, "guest's distance from the site, Å": 0.22, "largest move of a host atom, Å": 0.2, "strain energy of the fixed cell, eV": 0.03, "atoms around the guest (x y z from it, Å)": "Ni 0.68 0.00 2.28; Ni 2.42 0.00 0.40; Ni -2.45 0.00 0.40; Ni 1.31 -1.79 -1.20; Ni 1.31 1.79 -1.20; Si -1.32 -1.95 -0.91; Si -1.32 1.95 -0.91; Ni -1.02 1.86 1.40; Ni -1.02 -1.86 1.40; Si 1.34 1.94 1.16; Si 1.34 -1.94 1.16; Si 0.85 0.00 -2.59; Ni -1.86 0.00 -2.06; Si -1.63 0.00 2.67", "each Wyckoff site's energy over the lowest, with the quicker settings, eV": [["4c", 0.0], ["4c", 0.16]]}}, "on the Si site": {"solution energy, eV": {"against pure Si": {"r²SCAN": 0.87, "PBEsol": 0.84, "RPBE": 0.78, "optB86b-vdW": 0.74}, "Ni-rich": {"r²SCAN": -0.71, "PBEsol": -1.03, "RPBE": -0.76, "optB86b-vdW": -0.87}, "Si-rich": {"r²SCAN": 0.87, "PBEsol": 0.84, "RPBE": 0.78, "optB86b-vdW": 0.74}}, "agreement": "r²SCAN, PBEsol, RPBE and optB86b-vdW put its value against pure Si from 0.74 to 0.87 eV, a spread of 15% of r²SCAN's value.", "in r²SCAN": {"guest's nearest atoms' distances, Å": {"Ni": [2.33, 2.33, 2.33, 2.36, 2.37, 2.37, 2.42, 2.57, 2.57, 2.71]}, "guest's Bader charge, e": 0.17, "guest's Bader volume, Å³": 12.1, "guest's moment, μB": 0.0, "relaxation volume, Å³": 2.7, "those distances in the perfect crystal, Å": {"Ni": [2.29, 2.29, 2.29, 2.3, 2.32, 2.32, 2.39, 2.55, 2.55, 2.68]}, "guest's distance from the site, Å": 0.01, "largest move of a host atom, Å": 0.07, "strain energy of the fixed cell, eV": 0.0, "atoms around the guest (x y z from it, Å)": "Ni 0.60 1.88 1.24; Ni 0.60 -1.88 1.24; Ni -0.21 0.00 -2.32; Ni 2.33 0.00 0.38; Ni -1.27 -1.89 -0.64; Ni -1.27 1.89 -0.64; Ni -0.84 0.00 2.27; Ni 1.22 -1.87 -1.28; Ni 1.22 1.87 -1.28; Ni -2.68 0.00 0.38; Si 2.46 0.00 -1.91; Si -2.48 0.00 -1.91; Si -2.09 1.85 1.60; Si -2.09 -1.85 1.60; Ni 1.63 0.00 2.86"}}, "added, as an interstitial": {"solution energy, eV": {"r²SCAN": 4.29, "PBEsol": 4.07, "RPBE": 3.88, "optB86b-vdW": 4.02}, "agreement": "r²SCAN, PBEsol, RPBE and optB86b-vdW put it from 3.88 to 4.29 eV, a spread of 10% of r²SCAN's value.", "in r²SCAN": {"form": "The guest is on a site of Si, 0.05 Å from its centre. Empty or shared site: Ni (3.3 Å from the guest). An atom of Si (2.7 Å from the guest) lies off the sites, 2.04 Å from an atom of Ni. An atom of Ni (4.4 Å from the guest) lies off the sites, 2.04 Å from an atom of Si.", "guest's nearest atoms' distances, Å": {"Ni": [2.32, 2.35, 2.35, 2.35, 2.36, 2.51, 2.53, 2.56, 2.56, 2.67], "Si": [2.73]}, "guest's Bader charge, e": 0.21, "guest's Bader volume, Å³": 12.1, "guest's moment, μB": 0.0, "relaxation volume, Å³": 21.0, "atoms around the guest (x y z from it, Å)": "Ni 0.21 0.00 2.31; Ni 1.27 -1.88 0.61; Ni 1.27 1.88 0.61; Ni -0.58 1.89 -1.28; Ni -0.58 -1.89 -1.28; Ni -2.50 0.00 -0.22; Ni 0.76 0.00 -2.42; Ni -1.22 1.89 1.24; Ni -1.22 -1.89 1.24; Ni 2.64 0.00 -0.41; Si -1.63 0.00 -2.19; Si -2.33 0.00 2.01; Si 2.50 0.00 1.89; Si 2.06 -1.83 -1.65; Si 2.06 1.83 -1.65", "strain energy of the fixed cell, eV": 0.29}}}, "compared": {"Ni-rich": {"lowest of these sites": {"r²SCAN": "Si site", "PBEsol": "Si site", "RPBE": "Si site", "optB86b-vdW": "Si site"}, "each route's highest saddle over the guest on its lowest site, eV": {"as an interstitial": {"r²SCAN": 6.15, "PBEsol": 6.3, "RPBE": 5.58, "optB86b-vdW": 5.89}, "by Ni vacancies": {"r²SCAN": 5.34, "PBEsol": 5.54, "RPBE": 5.07, "optB86b-vdW": 5.33}}, "lowest of these routes": {"r²SCAN": "by Ni vacancies", "PBEsol": "by Ni vacancies", "RPBE": "by Ni vacancies", "optB86b-vdW": "by Ni vacancies"}}, "Si-rich": {"lowest of these sites": {"r²SCAN": "Si site", "PBEsol": "Si site", "RPBE": "Si site", "optB86b-vdW": "Si site"}, "each route's highest saddle over the guest on its lowest site, eV": {"as an interstitial": {"r²SCAN": 4.56, "PBEsol": 4.43, "RPBE": 4.03, "optB86b-vdW": 4.28}, "by Ni vacancies": {"r²SCAN": 2.18, "PBEsol": 1.8, "RPBE": 1.98, "optB86b-vdW": 2.11}}, "lowest of these routes": {"r²SCAN": "by Ni vacancies", "PBEsol": "by Ni vacancies", "RPBE": "by Ni vacancies", "optB86b-vdW": "by Ni vacancies"}}}, "run_times": ["r²SCAN relaxation of the perfect supercell, in our DFT code (96 atoms): 31 s on 16 vCPUs (AMD EPYC).", "r²SCAN single points at the full cutoff, on the fine mesh with a search for lower electronic states, and on the coarse mesh, in our DFT code, 13 runs (96 to 97 atoms): 29 to 39 s each on one H100.", "single points in PBEsol, RPBE, optB86b-vdW, in our DFT code, 4 runs (96 to 97 atoms): 10 to 46 s each on one H100.", "relaxations of a reference crystal or molecule in each functional, in our DFT code, 8 runs (1 to 12 atoms): 6 to 52 s each on 8 vCPUs (AMD EPYC).", "a search for single sites' forms with the learned potential PET-OMat-S 1.0, which only proposes structures, 2 runs (96 atoms): 42 to 66 s each on 4 vCPUs (AMD EPYC).", "r²SCAN relaxations of one site, in our DFT code, 2 runs (96 atoms): 52 to 95 s each on 8 vCPUs (Intel Xeon 6975P-C).", "a search for forms and paths with the learned potential PET-OMat-S 1.0, which only proposes structures (97 atoms): 1,109 s on 8 vCPUs (AMD EPYC).", "a stretch of the search for the lowest path, which is many r²SCAN relaxations and elastic bands, in our DFT code (97 atoms): 522 s on one H100."]}